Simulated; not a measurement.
{"formula": "HgTe", "space_group": "F-43m", "property": "surface energy and work function", "of": {"face": "(1 1 1)", "terminations": ["Te, with Hg at 0.94 Å beneath it as cut", "Hg, with Te at 0.94 Å beneath it as cut"]}, "method": {"name": "r²SCAN+rVV10 on a slab", "program": "dft", "known_error": "In our r²SCAN tests, work functions were 0.2 eV too low on average and up to 0.7 (37 faces of 16 crystals), and five elements' mean surface energies within 21% of measurement; compounds' are untested."}, "notes": ["The surface stress is rough: in our test on one face of a metal, it went from 0.8 to 1.9 N/m with the mesh and the thickness.", "The cut breaks 5.4 Hg–Te (2.83 Å) bonds per nm², for the two new faces together.", "The slab's two sides differ, so its energy and stress are their means, and any pair of numbers is in the order of the terminations.", "The slab is bare and stoichiometric. A learned potential (PET-OMat) chose its cut and starting positions, from which r²SCAN+rVV10 relaxed it, with its middle held. A reconstruction may have been missed, and no other thickness was tried.", "The values leave out spin–orbit coupling."], "caution": "The crystal's structure or ground state is in some doubt; see the notes after the results.", "values": {"mean_surface_energy_J_per_m2": 0.58, "work_function_eV": [5.99, 3.2], "mean_tensile_surface_stress_averaged_over_directions_N_per_m": -0.7, "outer_atoms_move_out_from_slab_middle_A": [{"Te": 0.07}, {"Hg": -0.45}]}, "measured": ["Measured on HgTe (F-43m): work function 5.9 eV."], "structure": {"cell": {"a": 6.526}, "sites": [["Hg", "4a", 0, 0, 0], ["Te", "4c", 0.25, 0.25, 0.25]], "relaxed_in": "r²SCAN+rVV10", "starting_structure": "a measured one from the Crystallography Open Database", "slab": {"atoms": 8, "thickness_A": 15.1, "surface_cell": {"a": 4.61, "b": 4.61, "gamma": 120.0}}}, "ground_state": {"method": "r²SCAN+rVV10", "program": "dft", "energy_above_hull_meV_per_atom": 0, "magnetic_order": "none"}, "notes_on_the_results": {"notes": ["The remaining notes are on the crystal's structure and ground state.", "The ground state's bands, in r²SCAN+rVV10, touch or overlap only slightly, and that functional can close a real gap."]}, "run_times": {"this_property": ["The learned potential PET-OMat, screening and relaxations of candidate slabs, 3 runs (at most 112 atoms): from 25 s (1 face) to 94 s (7 faces) on 16 vCPUs, summing to 2.5 min.", "r²SCAN+rVV10 relaxation in a fixed cell, 3 runs (cell with vacuum): from 21 s (8 atoms, 64 k-points, 4 steps) to 4.7 min (20 atoms, 36 k-points, 7 steps) on 16 vCPUs (AMD EPYC), summing to 6.4 min.", "r²SCAN+rVV10 single point, 2 runs (cell with vacuum): 53 s (20 atoms, 81 k-points) and 67 s (14 atoms, 108 k-points) on 16 vCPUs.", "r²SCAN+rVV10 single point, 4 runs: from 30 s (2 atoms, 2,592 k-points) to 56 s (2 atoms, 3,132 k-points) on 4 vCPUs (AMD EPYC), summing to 3.1 min.", "r²SCAN+rVV10 single point with band energies, 2 runs (cell with vacuum): 85 s (20 atoms, 81 k-points, bands at 16 k-points) and 98 s (14 atoms, 108 k-points, bands at 22 k-points) on 16 vCPUs.", "Together these used 3.9 vCPU-hours.", "These runs were for 3 cuts of its faces together."]}}